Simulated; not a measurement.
{"material": "amorphous Ge₉Se₈₃S₈", "nominal_atomic_percent": {"Ge": 9.0, "S": 8.0, "Se": 83.0}, "how_its_cells_were_made": "A learned potential (a NEP) cooled 6 melts of about 100 atoms (starting temperature 1200 K) at 0.7 K/ps, under 0.3 GPa, and another, PET-MAD, annealed them. VASP, in r²SCAN+rVV10 without spin, then relaxed each glass's atoms and volume at 0 K. The melts were cooled under a load, which was chosen to bring six trial glasses near their measured densities. So fast a quench leaves more disorder than a real glass has, and the composition may really crystallise or unmix.", "cell": "Number 5 of 6. One cell's values scatter about the glass's.", "atoms_in_the_cell": {"Ge": 9, "S": 8, "Se": 83}, "structure": {"method": "A learned potential's quench, last relaxed in r²SCAN+rVV10 by our DFT code.", "cubic_cell_side_angstrom": 14.538, "positions_angstrom": {"Ge": [[11.17, 8.19, 5.59], [10.88, 3.16, 0.54], [4.33, 5.01, 12.27], [13.89, 9.04, 3.92], [10.99, 1.05, 3.31], [1.1, 2.02, 0.2], [8.2, 7.73, 5.57], [1.11, 9.43, 1.13], [4.91, 9.39, 4.38]], "S": [[3.7, 6.18, 3.76], [0.97, 10.4, 3.18], [9.38, 3.83, 2.08], [4.16, 4.62, 10.08], [9.75, 7.6, 3.95], [6.03, 2.43, 2.67], [5.05, 2.7, 7.83], [12.69, 6.56, 5.8]], "Se": [[0.09, 14.45, 0.74], [6.19, 1.79, 6.27], [0.46, 2.9, 7.94], [5.51, 8.65, 10.65], [4.43, 12.2, 7.74], [10.68, 13.37, 7.54], [0.13, 7.56, 5.62], [8.57, 1.51, 8.93], [7.9, 13.38, 11.93], [10.46, 6.95, 12.21], [2.26, 2.64, 2.17], [12.81, 4.51, 0.91], [11.41, 0.88, 0.95], [12.68, 13.99, 12.38], [2.98, 8.86, 5.7], [7.62, 8.86, 14.5], [12.97, 7.83, 2.12], [10.82, 10.69, 1.45], [9.63, 11.73, 14.24], [2.61, 1.8, 12.87], [3.35, 9.47, 0.26], [3.59, 7.15, 0.26], [12.13, 10.26, 4.95], [5.39, 7.46, 3.02], [6.6, 5.7, 12.48], [9.69, 3.39, 13.05], [0.58, 7.13, 1.39], [9.51, 2.53, 7.06], [8.09, 13.75, 5.16], [4.26, 8.54, 8.75], [6.45, 5.86, 7.79], [7.66, 3.34, 10.29], [12.92, 0.85, 4.65], [2.57, 6.53, 12.71], [4.42, 3.07, 13.66], [13.14, 9.37, 8.55], [6.72, 0.75, 12.59], [4.82, 2.64, 4.41], [10.55, 3.33, 3.9], [7.32, 5.55, 5.66], [1.99, 9.46, 9.27], [6.59, 10.74, 10.24], [14.34, 12.5, 6.22], [5.28, 13.95, 9.27], [3.7, 6.6, 5.9], [4.37, 11.4, 3.22], [6.37, 11.64, 12.43], [11.41, 3.67, 7.73], [6.51, 11.78, 2.2], [2.88, 12.19, 11.61], [5.61, 0.43, 1.56], [0.11, 0.36, 11.45], [3.46, 13.42, 6.07], [11.64, 6.37, 10.27], [2.24, 13.61, 1.14], [14.2, 10.58, 14.16], [10.6, 12.11, 9.51], [9.17, 12.03, 6.27], [11.34, 2.77, 11.49], [14.29, 3.73, 13.82], [1.36, 14.11, 6.92], [6.8, 9.66, 5.79], [6.98, 5.14, 0.21], [2.78, 0.43, 2.98], [3.78, 1.09, 8.92], [12.87, 11.76, 1.16], [7.57, 9.73, 2.23], [12.84, 11.38, 9.72], [7.56, 0.8, 0.27], [9.22, 14.0, 3.12], [10.5, 10.68, 12.33], [13.58, 7.68, 10.13], [2.07, 9.95, 11.49], [1.37, 13.32, 10.23], [12.97, 1.95, 8.43], [0.61, 4.08, 10.04], [8.26, 5.29, 9.22], [9.62, 8.28, 7.4], [8.59, 6.85, 0.55], [9.21, 8.84, 11.56], [11.02, 0.48, 11.02], [2.24, 5.66, 9.61], [13.84, 13.29, 4.07]]}}, "density": {"method": "The volume that VASP's r²SCAN+rVV10 gave after the learned potential's quench.", "known_error": "It was about 4% under the measured density in 32 chalcogenide glasses and films.", "g_per_cm3": 4.03}, "thermal_conductivity": {"method": "Calculated by the harmonic theory of Allen and Feldman, in r²SCAN+rVV10 without spin, by our plane-wave PAW DFT code. That relaxed the cell's atoms again at its volume, to 0.003 eV/Å, and found its force constants by perturbation theory, at 300 eV and Γ. They were interpolated to 4×4×4 wavevectors, with the long-ranged forces of the Born charges. A mode's diffusivity sums its couplings to the others by the heat flux, and we gave that sum's delta function a Gaussian's standard deviation of 0.37 meV, which is four spacings of the lower half of the modes. The modes have Bose–Einstein statistics, and the structure is frozen at every temperature. Anharmonicity, the long free paths of sound waves, any electrons' heat and a film's interfaces are left out.", "known_error": "It usually reads low, and it failed its check on changes. For about 35 chalcogenide glasses and films at room temperature, it gave a median of about 0.75 of the measured value, and 0.6 to 1.15 for eight in ten. Most bulk selenides read about 0.7, as did Ge₂Sb₂Te₅, the best-measured film, while one laboratory's films and two Te-rich glasses mostly read high. It followed the changes among bulk Ge–Ga–Se glasses, but among like tellurides it did worse than assuming none. Other temperatures are unchecked, and many such glasses soften or crystallise below 600 K.", "at_300_k_w_per_m_k": 0.119, "along_x_y_and_z_at_300_k_w_per_m_k": [0.138, 0.0961, 0.122], "by_temperature_w_per_m_k": {"100 K": 0.111, "150 K": 0.115, "200 K": 0.117, "250 K": 0.118, "300 K": 0.119, "400 K": 0.119, "500 K": 0.12, "600 K": 0.12}}, "dielectric_response": {"method": "Perturbation theory in r²SCAN+rVV10 by our DFT code, on one shifted k-point, with the ions' part from the harmonic modes at Γ. One soft mode can dominate that part in a cell.", "known_error": "These weren't checked against measurements, and defect levels in a quenched cell's gap can inflate them. In 99 chalcogenide cells the electronic constant was a median 6% above that of a method in VASP, and the static one 9%.", "electronic_dielectric_constant": 6.62, "static_dielectric_constant": 8.19, "mean_born_charges_e": {"Ge": 2.32, "S": -0.8, "Se": -0.17}}, "run_times": ["r²SCAN+rVV10 relaxation, perturbation theory with a field and Allen–Feldman sums in our DFT code (100 atoms): 1,037 s on 16 vCPUs (AMD EPYC)."]}